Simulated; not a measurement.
{"title": "SnH₂* → Sn* + H₂(g), bridging neighbouring atoms of two dimers in one row (Ge and Ge) on Si(001)-2×1, with its top layer of Ge", "sort": "elimination from an adsorbed fragment", "process": "epitaxy on Si from the vapour, or its doping, pretreatment or contamination", "equation": "SnH₂* → Sn* + H₂(g)", "surface": "Si(001)-2×1, with its top layer of Ge: rows of dimers, eight to a cell. It is clean but for the reacting site. The site is neighbouring atoms of two dimers in one row (Ge and Ge), which the group bridges. In the equation, * marks a group on the surface.", "series": [{"series": "elimination from an adsorbed fragment, as the reaction changes (crystal: Si; face: (001)-2×1; cover of the other sites: none; top layers: with its top layer of Ge; bridging neighbouring atoms of two dimers in one row (Ge and Ge))", "what_changes": "the reaction", "here": "SnH₂* → Sn* + H₂(g)"}, {"series": "elimination from an adsorbed fragment, as the top layers change (reaction: SnH₂* → Sn* + H₂(g); crystal: Si; face: (001)-2×1; cover of the other sites: none; site: neighbouring atoms of two dimers in one row, bridged)", "what_changes": "the top layers", "here": "with its top layer of Ge, bridging neighbouring atoms of two dimers in one row (Ge and Ge)"}, {"series": "elimination from an adsorbed fragment, as the site changes (reaction: SnH₂* → Sn* + H₂(g); crystal: Si; face: (001)-2×1; cover of the other sites: none; top layers: with its top layer of Ge)", "what_changes": "the site", "here": "bridging neighbouring atoms of two dimers in one row (Ge and Ge)"}, {"series": "elimination from an adsorbed fragment, as the cover of the other sites changes (reaction: SnH₂* → Sn* + H₂(g); crystal: Si; face: (001)-2×1; top layers: with its top layer of Ge; bridging neighbouring atoms of two dimers in one row (Ge and Ge))", "what_changes": "the cover of the other sites", "here": "none"}], "method": {"slab": "The slab has 7 atomic layers, and was built at the bulk's r²SCAN+rVV10 lattice constants. Its lowest two layers are held, as is the underside's ending of H. The top's reconstruction and cover were chosen, and weren't tested against others. For this record DFT relaxed all but the 64 held atoms of the slab's 147 (SnGe₁₆Si₉₆H₃₄), in a periodic cell of 15.37 by 15.37 Å at 90° (2.36 nm²) that is 25 Å high.", "dft": "Plane-wave PAW DFT in our DFT code, with a cutoff of 510 eV (around which the plane waves fade out), the single k-point (0.25, 0.25), Gaussian smearing of 0.02 eV and a dipole correction. Each gas is one molecule in a box, at the same cutoff. Structures were converged on r²SCAN+rVV10's own forces, to 0.03 eV/Å unless a doubt says otherwise, by our optimiser, in which a learned potential only chooses the next point. Each energy is then a single point with a search for lower electronic states, magnetic ones included. The values in HSE06-D3(BJ), rev-vdW-DF2 and RPBE are such single points on r²SCAN+rVV10's structures, and not those methods' own minima or saddles. RPBE has no dispersion term, so can put a state that dispersion binds, as it does a large adsorbed molecule, far too high.", "search": "Paths were searched with the potential PET-MAD (PET-MAD-S 1.6, learned from r²SCAN without spin), with D3(BJ) added. From 2 choices of reacting atoms it relaxed 112 poses with the bonds half made, tried to climb from 16 of them to saddles, and drove the bonds from 10 other starts, and found 10 paths, repeats included. 3 of the lowest paths were then tried in DFT. The record gives one that runs downhill from the gas if there is one, and otherwise the lowest, preferring those without side reactions. Each saddle has a negative curvature in DFT, and was followed down on both sides. A lower path, or another reaction altogether, may exist.", "zero_point_terms": "They are harmonic, from the vibrations of 5 atoms at and around the reacting bonds, with all the others held. Each is for r²SCAN+rVV10's own states, and needn't suit a method whose value is between others.", "warnings": "The optimiser's points go through the program's interface for dynamics, which can warn of a trajectory's energy whenever the search jumps to an unrelated structure. A real change of electronic state at a given structure shows against its single point, and is then listed as a doubt."}, "known_errors": ["This sort of step hasn't been checked against measurements. Where 17 of our saddles' energies from the gas were set against experiments, mostly for small molecules on silicon and metals, r²SCAN+rVV10 was off by 0.38 eV on average (70% of their mean size), and too low in 16. On the same structures the error was 0.30 eV (55%) in rev-vdW-DF2, 0.28 eV (51%) in RPBE.", "In 94 random steps of this kind, a second search with two to four times the tries found a path more than 0.1 eV lower, or one with no barrier, in 6, where barriers averaged 1.0 eV. Six slower ones hadn't ended, and neither search can find a mechanism that wasn't among its routes.", "On our structures, mostly of non-metals, VASP's single points repeated 133 of r²SCAN+rVV10's barriers to 0.008 eV on average (1% of their mean size), and 159 reaction energies to 0.012 eV (1%). A finer k-mesh moved such values by under 0.01 eV on average (under 1%), and by 0.17 eV at most.", "Energies are electronic ones, extrapolated to no smearing, with no zero-point, thermal or entropy terms and no spin–orbit coupling. They hold for this slab and coverage, and the slab's size wasn't varied for this case."], "doubts": ["Some of these results are doubtful; see the notes after them."], "reacting_bonds": {"site_and_mechanism": "the group's H leaves with one of its own H atoms", "bonds_to_form": ["H147–H146"], "bonds_to_break": ["Sn145–H147", "Sn145–H146"]}, "outcome": "One saddle was found on the path.", "values": [{"quantity": "barrier", "definition": "The energy of the saddle less that of the path's start.", "eV": {"r²SCAN+rVV10": 0.86, "HSE06-D3(BJ)": 0.92, "rev-vdW-DF2": 0.79, "RPBE": 0.84}, "agreement": "The slab's 3 methods with dispersion span 0.13 eV, or 15% of r²SCAN+rVV10's value.", "zero_point_term_to_add_eV": {"r²SCAN+rVV10": -0.05}}, {"quantity": "reverse barrier", "definition": "The energy of the saddle less that of the path's end.", "eV": {"r²SCAN+rVV10": 1.03, "HSE06-D3(BJ)": 1.1, "rev-vdW-DF2": 1.1, "RPBE": 1.1}, "agreement": "The slab's 3 methods with dispersion span 0.07 eV, or 7% of r²SCAN+rVV10's value.", "zero_point_term_to_add_eV": {"r²SCAN+rVV10": -0.04}}, {"quantity": "reaction energy", "definition": "The energy of the products apart less that of the surface before the step. It's negative where the step releases energy. The surface after was relaxed from this path's end, and may not be in its lowest form.", "eV": {"r²SCAN+rVV10": -0.21, "HSE06-D3(BJ)": -0.23, "rev-vdW-DF2": -0.43, "RPBE": -0.47}, "agreement": "The slab's 3 methods with dispersion agree on the sign, and span 0.22 eV, or 105% of r²SCAN+rVV10's value. RPBE, without dispersion, has the same sign as r²SCAN+rVV10.", "zero_point_term_to_add_eV": {"r²SCAN+rVV10": -0.07}}, {"quantity": "reaction energy before anything leaves", "definition": "The energy of the path's end less that of the surface before the step.", "eV": {"r²SCAN+rVV10": -0.29, "HSE06-D3(BJ)": -0.35, "rev-vdW-DF2": -0.51, "RPBE": -0.45}, "agreement": "The slab's 3 methods with dispersion agree on the sign, and span 0.22 eV, or 76% of r²SCAN+rVV10's value. RPBE, without dispersion, has the same sign as r²SCAN+rVV10.", "zero_point_term_to_add_eV": {"r²SCAN+rVV10": -0.01}}, {"quantity": "desorption energy of what leaves", "definition": "The energy of the products apart less that of the path's end. It includes the surface's relaxation afterwards, and no barrier to it was searched for.", "eV": {"r²SCAN+rVV10": 0.08, "HSE06-D3(BJ)": 0.12, "rev-vdW-DF2": 0.08, "RPBE": -0.02}, "agreement": "The slab's 3 methods with dispersion agree on the sign, and span 0.04 eV.", "zero_point_term_to_add_eV": {"r²SCAN+rVV10": -0.06}}], "rate_constants": {"about": "log₁₀ of rates in s⁻¹ over one saddle at one site, by harmonic transition-state theory. Each takes its method's energies, and r²SCAN+rVV10's quantum vibrations of the atoms that the zero-point terms cover, with those under 50 cm⁻¹ raised to that. The spread is that of the methods with dispersion. It isn't the whole error, since tunnelling, other paths, anharmonic motion and the other atoms' entropy are left out. None is given where a barrier is too low for the theory, or from a molecule that the method binds by under 3kT. They haven't been checked against measurements, and aren't rates of growth or etching.", "tables": [{"of": "From the path's start over the saddle.", "rates": [{"celsius": 400, "log10_per_second": {"r²SCAN+rVV10": 6.8, "HSE06-D3(BJ)": 6.4, "rev-vdW-DF2": 7.3, "RPBE": 7.0}, "spread_in_decades": 0.9}, {"celsius": 600, "log10_per_second": {"r²SCAN+rVV10": 8.2, "HSE06-D3(BJ)": 7.9, "rev-vdW-DF2": 8.6, "RPBE": 8.4}, "spread_in_decades": 0.7}, {"celsius": 800, "log10_per_second": {"r²SCAN+rVV10": 9.1, "HSE06-D3(BJ)": 8.9, "rev-vdW-DF2": 9.5, "RPBE": 9.3}, "spread_in_decades": 0.6}, {"celsius": 1000, "log10_per_second": {"r²SCAN+rVV10": 9.7, "HSE06-D3(BJ)": 9.5, "rev-vdW-DF2": 10.0, "RPBE": 9.9}, "spread_in_decades": 0.5}]}]}, "states": {"about": "All of these are r²SCAN+rVV10's, unless a key names another method. An atom's number is its place in the cell, and a bonded neighbour is any atom within about 1.3 times the sum of the covalent radii, which at a saddle can be a mere contact. Energies count from the surface before the step, with any arriving gas far away. An imaginary wavenumber is from DFT's curvature along a direction that the optimiser's model gave, so its size is a lower limit. Stiff vibrations are the harmonic ones above 1300 cm⁻¹, of the atoms around the reacting bonds alone. Bader's charges are left out where their basins were doubtful, and on a slab with covalent bonds between like atoms, where their signs can mislead. Löwdin's are on another scale, and are too positive by the electrons that their orbitals miss, as their mean shows. A slab's gap and edges are those of the whole thin slab at its k-points, surface states and underside included, so they aren't the material's own. Those points omit Γ, so they can overstate even the slab's gap, and serve only to compare states. Where a molecule has no bound empty level, its LUMO is a state of its box. The dipole is the whole cell's, and is positive where its positive end is on top.", "in_order": [{"state": "the surface before the step", "is": "a minimum", "energy_eV": 0.0, "lengths_Å": {"H147–H146": 2.79, "Sn145–H147": 1.72, "Sn145–H146": 1.73}, "stiff_vibrations_per_cm": [1827, 1856], "bonded_neighbours_Å": {"Sn145": "H147 1.72, H146 1.73, Ge11 2.68, Ge15 2.72", "H146": "Sn145 1.73", "H147": "Sn145 1.72"}, "loewdin_charges_e": {"Sn145": 0.49, "H146": -0.1, "H147": -0.08, "mean of all atoms": 0.04}, "gap_eV": {"r²SCAN+rVV10": 0.67, "HSE06-D3(BJ)": 1.01}, "band_edges_from_the_vacuum_eV": {"r²SCAN+rVV10": {"highest_filled": -5.1, "lowest_empty": -4.43}, "HSE06-D3(BJ)": {"highest_filled": -5.2, "lowest_empty": -4.19}}, "dipole_e_Å": 0.01}, {"state": "the path's start", "is": "a minimum", "energy_eV": -0.13, "lengths_Å": {"H147–H146": 2.61, "Sn145–H147": 2.18, "Sn145–H146": 1.77}, "stiff_vibrations_per_cm": [1626, 1718], "bonded_neighbours_Å": {"Sn145": "H146 1.77, H147 2.18, Ge11 2.73", "H146": "Sn145 1.77", "H147": "Ge15 1.62, Sn145 2.18"}, "loewdin_charges_e": {"Sn145": 0.34, "H146": -0.11, "H147": -0.06, "mean of all atoms": 0.04}, "gap_eV": {"r²SCAN+rVV10": 0.87, "HSE06-D3(BJ)": 1.24}, "dipole_e_Å": 0.04, "other_bonds_since_the_reactants": "Ge15–H147 formed, and Ge15–Sn145 parted"}, {"state": "the saddle", "is": "a saddle", "energy_eV": 0.74, "lengths_Å": {"H147–H146": 1.09, "Sn145–H147": 2.03, "Sn145–H146": 1.9}, "angles_deg": {"Sn145–H147–H146": 68, "Sn145–H146–H147": 80}, "imaginary_wavenumber_per_cm": 1101, "stiff_vibrations_per_cm": [1477], "bonded_neighbours_Å": {"Sn145": "H146 1.90, H147 2.03, Ge11 2.82, Ge15 2.98", "H146": "Sn145 1.90", "H147": "Ge15 1.92, Sn145 2.03"}, "loewdin_charges_e": {"Sn145": 0.35, "H146": -0.03, "H147": 0.09, "mean of all atoms": 0.04}, "gap_eV": {"r²SCAN+rVV10": 0.76, "HSE06-D3(BJ)": 1.12}, "dipole_e_Å": 0.13, "other_bonds_since_the_reactants": "Ge15–H147 formed"}, {"state": "the path's end", "is": "a minimum", "energy_eV": -0.29, "lengths_Å": {"H147–H146": 0.75, "Sn145–H147": 5.13, "Sn145–H146": 5.46}, "stiff_vibrations_per_cm": [4322], "bonded_neighbours_Å": {"Sn145": "Ge15 2.67, Ge11 2.77, Si27 2.78", "H146": "H147 0.75", "H147": "H146 0.75"}, "loewdin_charges_e": {"Sn145": 0.29, "H146": 0.04, "H147": 0.04, "mean of all atoms": 0.04}, "gap_eV": {"r²SCAN+rVV10": 0.69, "HSE06-D3(BJ)": 1.04}, "dipole_e_Å": 0.08, "other_bonds_since_the_reactants": "Si27–Sn145 formed"}, {"state": "the surface after the step", "is": "a minimum", "bonded_neighbours_Å": {"Sn145": "Ge15 2.67, Ge11 2.78, Si27 2.78"}, "loewdin_charges_e": {"Sn145": 0.3, "mean of all atoms": 0.04}, "gap_eV": {"r²SCAN+rVV10": 0.66, "HSE06-D3(BJ)": 1.01}, "band_edges_from_the_vacuum_eV": {"r²SCAN+rVV10": {"highest_filled": -5.04, "lowest_empty": -4.38}, "HSE06-D3(BJ)": {"highest_filled": -5.13, "lowest_empty": -4.12}}, "dipole_e_Å": 0.05, "other_bonds_since_the_reactants": "Si27–Sn145 formed"}, {"state": "the leaving gas", "is": "a molecule of H₂", "lengths_Å": {"H147–H146": 0.74}, "stiff_vibrations_per_cm": [4428], "bonded_neighbours_Å": {"H146": "H147 0.74", "H147": "H146 0.74"}, "loewdin_charges_e": {"H146": 0.04, "H147": 0.04, "mean of all atoms": 0.04}, "homo_lumo_gap_eV": {"r²SCAN+rVV10": 10.91, "HSE06-D3(BJ)": 11.49}}]}, "structures": {"about": "Positions in Å of the reacting groups and the atoms that hold them, with the vacuum along +z. The slab is periodic in its plane, so two bonded atoms may be printed a cell apart. The minima and saddles are r²SCAN+rVV10's.", "the path's start": "Ge11 8.29 7.73 15.13; Ge15 8.46 11.49 14.93; Si27 7.81 9.58 13.64; Sn145 7.10 9.26 17.05; H146 8.63 9.43 17.93; H147 7.66 11.24 16.32", "the saddle": "Ge11 8.25 7.79 15.12; Ge15 8.37 11.45 15.00; Si27 7.85 9.60 13.58; Sn145 6.81 9.59 16.74; H146 8.32 10.22 17.72; H147 8.41 10.84 16.83", "the path's end": "Ge11 8.31 7.73 15.21; Ge15 8.47 11.48 15.09; Si27 7.77 9.57 13.62; Sn145 6.74 9.79 16.19; H146 11.82 8.12 17.29; H147 11.69 8.84 17.13"}, "notes_on_the_results": {"doubts": ["As relaxed, the path's start differs from the surface as it was built and described: it has gained 1 Ge–H bond."]}, "run_times": ["relaxations with the learned potential PET-MAD and D3(BJ) (147 atoms): 41 s on 8 vCPUs (AMD EPYC).", "r²SCAN+rVV10 relaxation in our DFT code, with the learned potential PET-MAD choosing the steps, 3 runs (145 to 147 atoms): 121 to 209 s each on 16 vCPUs (Intel Xeon).", "r²SCAN+rVV10 single point in our DFT code, with a search for lower electronic states, 7 runs (145 to 147 atoms): 195 to 1,449 s each on 16 vCPUs (AMD EPYC, Intel Xeon).", "search for the step's paths with the learned potential PET-MAD and D3(BJ) (147 atoms): 3,500 s on 16 vCPUs (AMD EPYC).", "r²SCAN+rVV10 search for saddles and their ends in our DFT code, with the learned potential PET-MAD choosing the steps (147 atoms): 1,052 s on 16 vCPUs (AMD EPYC).", "r²SCAN+rVV10 relaxation of a molecule in our DFT code, with the learned potential PET-MAD choosing the steps (2 atoms): 40 s on 8 vCPUs (Intel Xeon).", "r²SCAN+rVV10 single point of a molecule in our DFT code, with a search for lower electronic states (2 atoms): 64 s on 8 vCPUs (Intel Xeon).", "rev-vdW-DF2 single point of a molecule in our DFT code, with a search for lower electronic states (2 atoms): 26 s on 8 vCPUs (Intel Xeon).", "RPBE single point of a molecule in our DFT code, with a search for lower electronic states (2 atoms): 8 s on 8 vCPUs (AMD EPYC).", "HSE06-D3(BJ) single point of a molecule in our DFT code, with a search for lower electronic states (2 atoms): 13 s on 8 vCPUs (AMD EPYC).", "rev-vdW-DF2 single point in our DFT code, with a search for lower electronic states (147 atoms): 130 s on 16 vCPUs (Intel Xeon).", "RPBE single point in our DFT code, with a search for lower electronic states (147 atoms): 149 s on 16 vCPUs (AMD EPYC).", "HSE06-D3(BJ) single point in our DFT code, with a search for lower electronic states (147 atoms): 25 s on one H100.", "rev-vdW-DF2 single points on 4 structures in our DFT code, with a search for lower electronic states (147 atoms): 538 s on 16 vCPUs (AMD EPYC).", "RPBE single points on 4 structures in our DFT code, with a search for lower electronic states (147 atoms): 695 s on 16 vCPUs (Intel Xeon).", "HSE06-D3(BJ) single points on 4 structures in our DFT code, with a search for lower electronic states (147 atoms): 104 s on one H100.", "r²SCAN+rVV10 force constants by finite differences in our DFT code, 5 runs (145 to 147 atoms): 242 to 1,440 s each on 16 vCPUs (AMD EPYC, Intel Xeon, Intel Xeon Platinum 8259CL).", "r²SCAN+rVV10 force constants by finite differences in our DFT code (2 atoms): 25 s on 8 vCPUs (AMD EPYC)."]}